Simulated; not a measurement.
{"formula": "ScFe2NiC", "space_group": "P4/mmm", "property": "electric field gradients and quadrupole couplings", "method": {"name": "r²SCAN", "program": "our DFT code", "known_error": "In our tests on 74 crystals, none a known magnet or with a U, 83 quadrupole couplings lay typically 10% from the measured ones, but small ones can be far off, and in four salts with nearly degenerate d orbitals Fe's Mössbauer splittings were mostly 1.6 to 3 times too large."}, "notes": ["The gradients are for atoms at rest. Vzz is the tensor's principal value of largest size. A coupling is the size of eQVzz/h, for the isotope's tabulated quadrupole moment Q (Stone, IAEA, INDC(NDS)-0833, 2021).", "The gradient at Ni is less sure than the known error says. In our repeats of gradients over 0.3 × 10²¹ V/m² that passed our other checks, our DFT code's and VASP's sizes differed by over a quarter at 17 of 48 sites of Ni and 12 of 44 of Ir, against 4% of all others.", "The remaining notes are on the crystal's structure and ground state.", "r²SCAN puts the magnetic metals Cr, Fe and Co too low in energy beside many of their compounds, so one that has been made can seem unstable, most of all where that element is among its competing phases.", "r²SCAN can give a metal moments that are too large, or that the real one lacks, and can choose the wrong order."], "caution": "Some of these results are doubtful; see the notes after them.", "structure": {"cell": {"a": 3.899, "c": 3.877}, "sites": [["Sc", "1a", 0, 0, 0], ["Fe", "2e", 0, 0.5, 0.5], ["Ni", "1c", 0.5, 0.5, 0], ["C", "1d", 0.5, 0.5, 0.5]], "relaxed_in": "r²SCAN", "starting_structure": "a calculated one from the Alexandria database"}, "values": {"sites": {"Sc": {"Vzz_1e21_V_per_m2": -1.77, "asymmetry": 0.0, "Vzz_axis": "along c", "isotope": "45Sc", "quadrupole_coupling_size_MHz": 9.4, "highest_NQR_line_MHz": 2.01}, "Fe": {"Vzz_1e21_V_per_m2": -4.79, "asymmetry": 0.34}, "Ni": {"Vzz_1e21_V_per_m2": -3.06, "asymmetry": 0.54, "isotope": "61Ni", "quadrupole_coupling_size_MHz": 12.0, "highest_NQR_line_MHz": 6.28}, "C": {"Vzz_1e21_V_per_m2": 0.43, "asymmetry": 0.82}}}, "ground_state": {"method": "r²SCAN", "program": "our DFT code", "energy_above_hull_meV_per_atom": 190, "magnetic_order": "antiferromagnetic"}, "notes_on_the_results": {"notes": ["At Fe, Ni and C, a coarser mesh of k-points may change the gradient by up to a quarter, or by 0.04 × 10²¹ V/m² where it is small.", "The gradients are those of the magnetic state, whose order, uneven filling of the orbitals or slight distortion can give a site a gradient or an asymmetry that the structure's symmetry forbids. Where it makes a site's atoms differ, the largest is given. Vzz runs from −1.77 to −1.55 at Sc. An NQR line leaves out the hyperfine field of that order, which would split it.", "Where the asymmetry is near 1, Vzz's sign and axis say little.", "The remaining notes are on the crystal's structure and ground state.", "In its magnetic order, a distortion shifts atoms by up to 0.02 Å, which is averaged out in the structure that is given."]}, "run_times": {"this_property": ["Our DFT code, r²SCAN single point with electric field gradients, 2 runs (20 atoms, spin-polarised): 21 s (400 k-points) and 63 s (784 k-points) on 16 vCPUs."]}}